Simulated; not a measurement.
{"film": "amorphous In–Ga–Zn oxide (In:Ga:Zn = 1:3:6)", "defect": "one added H", "method": "Plane-wave PAW DFT in VASP 6.6.1, with the potentials In_d, Ga_d_GW, Zn, O and H, at 450 eV, in a periodic amorphous cell of about 72 metal atoms, made self-consistent at the one k-point (¼, ¼, ¼). Each run begins with a rough one in PBEsol, which in a charged cell gives a BRMIX warning, as it starts from neutral atoms. Every run is a single point at a structure that r²SCAN relaxed in our DFT code, in a cell that a learned potential had quenched. A defect's structure is a minimum from a search about one site. It needn't be the lowest there, nor its charge the stable one. The cell has one defect for about 100 O, and a uniform background cancels any charge. Its O are matched to the perfect film's by the least movement, which also names any vacant site, and a distance from the defect is from the nearest of that site and its H. r²SCAN and LAK are meta-GGAs, and HSE06 is a screened hybrid. A shift is a core electron's binding energy, as XPS sees it, less its element's mean in the perfect cell. An initial-state shift has no hole, and is that of the depth of r²SCAN's 1s level, for the metals too. A shift with the hole comes from the cost in total energy of taking an electron from one atom's O 1s, In 3d, Ga 2p or Zn 2p shell and out of the cell, while the valence electrons relax, without spin, and the atoms and the other core electrons are held. That cost less the 1s level's depth is set against its mean over eight O, or two atoms of that metal, drawn at random from the perfect cell, and the difference is added to the initial-state shift. A defect's cell is aligned with the perfect one on the levels of the half of the atoms that lie furthest from the defect. The atoms described are any hydroxyl's O, the nearest metal to any H on metal and, where electrons are trapped, the nearby metal or pair of metals whose spheres gain most s electrons in r²SCAN. Beside an H, those must also match the metals that hold the electrons in our DFT code. If that leaves no O or no metal, the most changed one is added, which is that within 4 Å whose 1s level the defect moves most, up or down. In, Ga and Zn count as bonded to O within 2.65, 2.35 and 2.5 Å, and to H within 2.45, 2.2 and 2.25, and H to O within 1.3.", "film's_making": "The film is modelled by 8 cubic, periodic and stoichiometric cells of 154 atoms, with no surface and no hydrogen of their own. A learned potential cooled each from a melt, at 10 K/ps from 1,900 to 700 K, at no pressure. r²SCAN relaxed the cells to zero pressure, though a cube keeps a shear stress of about 1 GPa, and aged them: it put a vacancy (neutral, and +2) or a proton at each O, or a hydride beside each metal atom, relaxed, undid that and relaxed again, and kept any form that was over 0.04 eV lower with no O–O or metal–metal bond. A wider search can still find lower ones. A sputtered or ALD film isn't made so, and its structure may differ.", "known_errors": "An initial-state shift can have the wrong sign beside a defect: in our first 450 or so defects, r²SCAN's hole added 0.4 to 1.0 eV at a hydroxyl, and took 0.3 to 1.0 eV from a metal with trapped electrons, 0.2 ± 0.1 from a hydride's metal and 0.1 ± 0.2 from an O beside a vacancy. Beside a charged defect that was alone, with no free carriers, the shifts would be roughly 0.2 eV higher for each positive charge and lower for each negative one, which can be 100% of them, and that isn't added. The few drawn atoms leave the zero of the shifts with a hole unsure by about 0.04 eV, or 8% of a shift of 0.5 eV. In five defects' cells, a cutoff of 600 eV or four k-points moved r²SCAN's shifts by at most 0.01 eV, or 2% of their mean size. Between gases, such shifts were within about 5% of those of PySCF with all electrons, though each metal had only two or three gases. No larger cell was tried, and no second code has repeated a film.", "lab_check": "Against hydroxyls' measured O 1s shifts in eight crystalline hydroxides and oxyhydroxides, r²SCAN's were 14% (0.16 eV) off on average, mostly too small, which passes our bar of 25%. LAK's and HSE06's were 12% off. In amorphous InGaZnO₄, ZnGa₂O₄ and ZnAl₂O₄, seven separations of O 1s from a metal's line, less the same in that metal's own oxide, were 92% (0.23 eV) off in r²SCAN, which misses that bar, though the sources themselves scatter by 0.1 to 0.3 eV. The shifts of metal–metal bonds in GaSe and InSe had the right sign and were 33% too small, but are too few for a test. No shift at a vacancy or a hydride was checked.", "series": "XPS shifts: added H atoms in amorphous In–Ga–Zn oxide (In:Ga:Zn = 1:3:6)", "cell": {"name": "cell 7, site 91", "atoms_with_no_defect": "In7 Ga21 Zn42 O84", "side_Å": 12.59, "film's_density_g/cm³": 5.44}, "charge": "+1", "hydrogen_is": "a hydroxyl", "atoms_within_4_Å_of_the_defect_or_described_below,_by_their_numbers_in_this_cell,_xyz_in_Å": "H 154: 0.00 0.00 0.00; O 123: 0.42 -0.06 -0.87; Zn 45: 1.72 -1.60 -0.78; O 131: 0.52 -0.05 2.44; Zn 35: -0.86 -0.45 -2.35; Zn 48: 0.77 1.73 -1.77; O 99: 0.98 -2.60 0.63; O 109: -2.42 -0.96 -1.37; Ga 17: 1.26 -1.75 2.27; O 149: 2.29 2.25 0.80; O 91: 0.00 3.29 -0.86; O 117: 3.32 -0.34 -0.75; O 112: -0.39 1.23 -3.25; O 110: -2.44 2.35 0.96; In 6: 2.37 1.06 2.44; Zn 57: -0.73 -3.55 0.72; Zn 69: 3.40 1.69 -0.62; O 82: -1.32 -2.77 2.33; O 113: 3.06 -1.00 2.20; Zn 41: -2.00 3.33 -0.68; Ga 13: -3.48 0.54 -1.79; Zn 40: -2.30 -1.31 2.96; Zn 67: 1.17 3.77 0.65", "about_this_form": ["The film doesn't go back once this defect is undone, so its changes include a lasting rearrangement."], "atoms": [{"line": "O 1s of atom 123", "is": "a hydroxyl's O", "neighbours_(and_how_many_O_each_metal_has)": "Zn at 1.99 Å (4 O), Zn at 2.01 Å (4 O), Zn at 2.04 Å (4 O); H at 0.971 Å", "from_the_defect_Å": 0.97, "in_the_perfect_film": "Zn at 1.89 Å (4 O), Zn at 1.90 Å (4 O), Zn at 2.05 Å (4 O), Zn at 2.05 Å (4 O)", "moved_from_there_Å": 1.51, "initial-state_shift_in_r²SCAN_eV": 1.3, "of_which_the_change_from_the_perfect_film_eV": 1.53, "shift_with_the_hole_eV": {"r²SCAN": 2.06, "LAK": 2.16, "HSE06": 2.12}}, {"line": "Zn 2p of atom 35", "is": "the most changed metal within 4 Å", "neighbours": "O at 1.91, 1.96, 1.98 and 1.99 Å; nearest metal Zn at 2.71 Å", "from_the_defect_Å": 2.54, "in_the_perfect_film": "O at 1.89, 1.89, 2.05 and 2.09 Å; nearest metal Zn at 2.77 Å", "moved_from_there_Å": 0.42, "initial-state_shift_in_r²SCAN_eV": 0.56, "of_which_the_change_from_the_perfect_film_eV": 0.47, "shift_with_the_hole_eV": {"r²SCAN": 0.45, "LAK": 0.45, "HSE06": 0.47}}], "other_atoms_within_4_Å": {"columns": "the atom (and its neighbours), its distance from the defect in Å, its initial-state shift in r²SCAN, and the change in that from the perfect film, in eV", "rows": ["Zn 45 (4 O) 2.47 0.68 0.42", "O 131 (InGaZn) 2.50 -0.28 0.08", "Zn 48 (4 O) 2.59 0.02 -0.04", "O 99 (GaZn2) 2.85 0.23 0.06", "O 109 (GaZn2) 2.94 0.31 0.16", "Ga 17 (4 O) 3.13 -0.14 0.04", "O 149 (InZn2) 3.31 -0.53 0.12", "O 91 (Zn4) 3.40 0.28 0.12", "O 117 (GaZn3) 3.42 0.47 0.16", "O 112 (GaZn3) 3.50 -0.28 0.23", "O 110 (InGaZn) 3.52 0.20 0.16", "In 6 (5 O) 3.56 -0.19 0.04", "Zn 57 (4 O) 3.70 0.01 0.08", "Zn 69 (4 O) 3.85 -0.36 0.06", "O 82 (Zn3) 3.86 -0.51 0.09", "O 113 (InGaZn2) 3.90 0.13 0.02", "Zn 41 (4 O) 3.95 -0.08 0.13", "Ga 13 (4 O) 3.95 0.43 0.18", "Zn 40 (4 O) 3.97 -0.12 -0.13", "Zn 67 (4 O) 4.00 -0.37 -0.09"]}, "initial-state_shifts_in_r²SCAN_of_the_cell's_83_O_other_than_a_hydroxyl's": {"mean_change_from_the_perfect_film_of_the_10_within_4_Å_eV": 0.12, "greatest_eV": {"here": 0.93, "at_the_same_sites_in_the_perfect_film": 0.74}, "number_over_+0.8_eV": {"here": 3, "at_the_same_sites_in_the_perfect_film": 0}}, "rough_addition_to_the_shifts_beside_the_defect_if_it_were_alone,_with_no_background_or_free_carriers,_as_a_point_charge_in_the_film's_calculated_static_permittivity_eV": 0.23, "mean_seconds_for_one_hole_on_16_vCPUs,_with_the_last_two_starting_from_r²SCAN's_orbitals": {"the start in PBEsol": 244, "r²SCAN": 392, "LAK": 472, "HSE06": 2856}, "run_times": ["r²SCAN ground state, with core levels and field gradients, in VASP, 2 runs (154 to 155 atoms): 504 to 595 s each on 16 vCPUs (AMD EPYC, Intel Xeon).", "single points with a core hole in r²SCAN, then LAK, then HSE06, in VASP, 2 runs (155 atoms): 2,973 to 4,958 s each on 16 vCPUs (AMD EPYC).", "LAK ground state, with core levels and field gradients, in VASP (155 atoms): 731 s on 16 vCPUs (AMD EPYC).", "HSE06 ground state, with core levels and field gradients, in VASP (155 atoms): 1,993 s on 16 vCPUs (Intel Xeon)."]}